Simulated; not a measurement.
{"formula": "Rb2B4O7", "space_group": "P-1", "property": "elastic stiffness", "method": {"name": "r²SCAN, from the stresses under strains of about 1% with the atoms relaxed, at 0 K", "program": "dft", "known_error": "In our tests of r²SCAN on semiconductors and insulators without moments, the bulk modulus was typically 6% from the measured one (167 crystals), and the shear modulus 4%, mostly too high (57)."}, "notes": ["The constants are the independent ones, in Voigt's notation, with x along a and y in the plane of a and b.", "The first three moduli are a polycrystal's, as Hill's means of Reuss's and Voigt's bounds, and they give the sound speeds and the Debye temperature. The hydrostatic bulk modulus is a single crystal's, in the limit of zero pressure. The minimum conductivity is Cahill's estimate of what vibrations alone would carry in the same solid fully disordered, at high temperature, and isn't the crystal's.", "An elastically stable crystal can still have unstable vibrations.", "The remaining notes are on the crystal's structure and ground state.", "The gap in r²SCAN is typically 20 to 30% too narrow, by our tests."], "values": {"bulk_modulus_GPa": 48.8, "shear_modulus_GPa": 23.8, "young_modulus_GPa": 61.4, "poisson_ratio": 0.29, "elastically_stable": true, "elastic_constants_GPa": {"C11": 85.1, "C12": 41.7, "C13": 25.6, "C22": 67.5, "C23": 19.6, "C33": 122, "C44": 22.9, "C55": 27.6, "C66": 19.0, "C14": -4.8, "C15": 0.4, "C16": -6.8, "C24": 3.7, "C25": 7.0, "C26": -0.9, "C34": -12.8, "C35": -11.9, "C36": 0.3, "C45": 4.5, "C46": 2.1, "C56": -2.3}, "density_g_per_cm3": 3.25, "hydrostatic_bulk_modulus_GPa": 47.7, "bulk_modulus_bounds_GPa": [47.7, 49.8], "shear_modulus_bounds_GPa": [21.1, 26.4], "universal_anisotropy_index": 1.3, "bulk_over_shear_modulus": 2.05, "young_moduli_along_x_y_z_GPa": [54.4, 42.6, 102], "linear_compressibilities_along_x_y_z_per_TPa": [5.66, 9.57, 5.72], "longitudinal_sound_speed_km_per_s": 4.97, "transverse_sound_speed_km_per_s": 2.7, "mean_sound_speed_km_per_s": 3.02, "debye_temperature_K": 384, "minimum_lattice_thermal_conductivity_W_per_m_K": 1.1}, "structure": {"cell": {"a": 6.656, "b": 9.861, "c": 10.642, "alpha": 89.27, "beta": 76.62, "gamma": 78.69}, "sites": [["Rb", "2i", 0.1383, 0.124, 0.0501], ["Rb", "2i", 0.1682, 0.5201, 0.125], ["Rb", "2i", 0.259, 0.6205, 0.5079], ["Rb", "2i", 0.2624, 0.9906, 0.406], ["B", "2i", 0.0624, 0.1616, 0.7403], ["B", "2i", 0.1978, 0.2906, 0.5521], ["B", "2i", 0.2967, 0.9136, 0.7351], ["B", "2i", 0.3361, 0.3104, 0.7495], ["B", "2i", 0.3528, 0.793, 0.1474], ["B", "2i", 0.3709, 0.5588, 0.8025], ["B", "2i", 0.4052, 0.2919, 0.3202], ["B", "2i", 0.4318, 0.7743, 0.8987], ["O", "2i", 0.0328, 0.2346, 0.6203], ["O", "2i", 0.1401, 0.8441, 0.1687], ["O", "2i", 0.1644, 0.0165, 0.6902], ["O", "2i", 0.1865, 0.2268, 0.8054], ["O", "2i", 0.2101, 0.3064, 0.4218], ["O", "2i", 0.2756, 0.4471, 0.8214], ["O", "2i", 0.2973, 0.9017, 0.8632], ["O", "2i", 0.3152, 0.6579, 0.9004], ["O", "2i", 0.3375, 0.333, 0.6102], ["O", "2i", 0.3689, 0.2547, 0.1982], ["O", "2i", 0.43, 0.8191, 0.643], ["O", "2i", 0.4417, 0.7522, 0.2494], ["O", "2i", 0.4764, 0.7875, 0.0247], ["O", "2i", 0.4827, 0.4255, 0.3087]], "relaxed_in": "r²SCAN", "starting_structure": "a calculated one from the Materials Project"}, "ground_state": {"method": "r²SCAN", "program": "dft", "energy_above_hull_meV_per_atom": 0, "magnetic_order": "none"}, "run_times": {"this_property": ["r²SCAN relaxation in a fixed cell for the elastic constants, 13 runs (52 atoms, 32 k-points): from 29 s (3 steps) to 78 s (6 steps) on 16 vCPUs, summing to 12 min."]}}